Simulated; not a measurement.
{"step": "CH3N(CH2)CH2* → CH2NCH2* + CH3*", "face": "η₂-CuAl(001)", "about": "Part of a network of reactions for the thermal atomic layer deposition of CuAl on itself. The slab was cut from the crystal at rev-vdW-DF2's lattice (a = 12.064, b = 4.085, c = 6.914 Å), and is 11.3 Å thick, with its lowest 70% of atoms held and Al and Cu outermost. That cell is monoclinic, with β = 124.9°. In rev-vdW-DF2 it had the lowest surface energy of 43 endings of 6 low-index faces that aren't polar, each in its smallest cell, at chemical potentials midway between those of the film's equilibria with its two neighbouring solids. In rev-vdW-DF2's tests of this slab with Cl, CO and an adatom, a finer k-mesh than the energies' moved an energy of adsorption by up to 0.02 eV (1.6%), a wider cell (where the site was the same) by 0.01 eV (1.1%), and more held layers by 0.05 eV (3.6%), where the percentages are of those energies' mean size. The film is taken to be this form of the crystal, though it may grow in another, or be amorphous.", "method": "Plane-wave PAW DFT in our DFT code. rev-vdW-DF2 made the structures and vibrations, from starts that learned potentials proposed, and r²SCAN+rVV10, optB88-vdW and RPBE are single points on those structures. optB88-vdW is close kin to rev-vdW-DF2, so their agreement shows little, and RPBE has no dispersion, so it binds large fragments too weakly. A star marks what is adsorbed. Each fragment is alone in its cell on a clean face, where a film that grows is crowded and rough. Energies are electronic, with no zero-point energy unless they say so. The slab is Al60Cu55, with its lowest 80 atoms held, in a cell of 1.23 nm² by 27.5 Å, with a dipole correction. Its k-mesh is 2×2 shifted for structures and 3×3 shifted for energies, which are extrapolated from a Gaussian smearing of 0.2 eV. Each energy had a search for lower electronic states. rev-vdW-DF2's also tested for a magnet, and the other methods have spin only where it found one. Wavenumbers are with the slab held still, so by the reduced mass the stretch of a bond to one of its atoms is too low, by up to about half where that atom is much the lighter. Reactants and products are each at their lowest found, and apart, from runs that aren't among those timed here. Atoms count as bonded within 1.22 times the sum of their covalent radii plus 0.1 Å, and hollows of different stacking aren't told apart.", "search": "The learned potential PET-MAD began 18 scans and 40 guesses with the bonds half made, and refined the lowest, which it also tried at 24 other places. Another learned potential climbed from 32 copies of the lowest tops. DFT tried 1 of the lowest paths, and a lower one may exist. Moves between sites and conformers are taken to be faster than the step. One calculator jumped between all these structures, which is the likely cause of any warning on its trajectory's energy.", "known_errors": ["Against 15 barriers of small molecules on Ru, Rh, Ir and NiAl, derived from measurements (three are those of functionals that match molecular beams, one of them RPBE), the mean absolute error was 0.41 eV (46% of the mean size) in rev-vdW-DF2, 0.50 (55%) in r²SCAN+rVV10, 0.35 (39%) in optB88-vdW and 0.16 (18%) in RPBE. On average rev-vdW-DF2 put the 7 from the gas 0.56 eV (77%) too low, the 5 splittings on the surface 0.29 eV (31%) too low and the 3 recombinations 0.28 eV (22%) too high. In rev-vdW-DF2, 29 differences between them of over 0.2 eV (0.87 on average) were 58% off, and 86% had the right sign. So rev-vdW-DF2 missed our pass mark (0.2 eV and 25%, with differences under 50% off and 85% right in sign). RPBE met it. Trends between faces are barely tested. No measured case had a halogen, a precursor or a large ligand, or was on Mo or a silicide.", "A random 162 steps were searched again on PET-MAD alone, about three times as hard and from another seed. In rev-vdW-DF2 its top was over 0.1 eV lower (about 14% of a typical barrier) in 24, and that much higher in 11. Only 10 of the lower ones were converged saddles that lead to the products, and those were at most 0.5 eV lower.", "As a test of the program alone, VASP made r²SCAN+rVV10 single points on the same structures for 1099 steps of smaller fragments without spin. Its barriers differed from our DFT code's by a mean 0.004 eV (0.6% of their mean size), and by at most 0.03."], "outcome": "The top is a saddle that was converged on DFT's forces, with a negative curvature along its mode. DFT relaxations from its two sides gave the structures before and after it. Those could stop at 0.05 eV/Å, so either may be a shelf and no true minimum.", "top_above_the_reactants_eV": {"rev-vdW-DF2": 1.82, "r²SCAN+rVV10": 2.0, "optB88-vdW": 1.78, "RPBE": 1.77, "range": "0.23 eV, 12% of their mean size (0.22 eV without RPBE)"}, "reaction_energy_eV": {"rev-vdW-DF2": -0.29, "r²SCAN+rVV10": -0.19, "optB88-vdW": -0.36, "RPBE": -0.43, "range": "0.24 eV, 76% of their mean size (0.17 eV without RPBE)", "signs": "agree"}, "rates": {"about": "By transition-state theory, at kT/h over the highest in free energy of the top and the two sides, with no tunnelling, diffusion or count of equivalent paths. Where two fragments meet, a constant is per site, and is to be multiplied by both coverages. The adsorbate's atoms vibrate harmonically on a rigid slab, with imaginary modes and those under 50 cm⁻¹ raised to that, which understates the entropy of what is loosely bound.", "°C": [200, 300, 400], "forward": {"rev-vdW-DF2_zero_point_change_to_the_top_eV": -0.16, "rev-vdW-DF2_prefactor_over_the_top_at_300_°C_per_s": "1.0e+14", "log10_rate_constant_per_s": {"rev-vdW-DF2": [-3.8, -0.6, 1.7], "r²SCAN+rVV10": [-5.8, -2.2, 0.3], "optB88-vdW": [-3.4, -0.3, 2.0], "RPBE": [-3.3, -0.2, 2.1], "range": [2.5, 2.0, 1.8], "range_without_RPBE": [2.4, 1.9, 1.7]}}, "backward": {"rev-vdW-DF2_zero_point_change_to_the_top_eV": 0.0, "rev-vdW-DF2_prefactor_over_the_top_at_300_°C_per_s": "5.0e+12", "log10_rate_constant_per_s": {"rev-vdW-DF2": [-9.7, -5.8, -3.0], "r²SCAN+rVV10": [-10.6, -6.5, -3.6], "optB88-vdW": [-10.0, -6.0, -3.2], "RPBE": [-10.7, -6.6, -3.7], "range": [1.0, 0.8, 0.7], "range_without_RPBE": [0.9, 0.7, 0.6]}}}, "in_rev-vdW-DF2": {"apart": {"CH3N(CH2)CH2*": "C to 1 Al (×2); N to 1 Al", "CH2NCH2*": "C to 1 Al (×2); N to 1 Al", "CH3*": "C to 1 Al"}, "along_the_path": {"before": {"eV_against_the_top_on_the_structures_mesh": -1.85, "parting_N4–C8_Å": 1.49, "bonded": "C to 1 Al (×2); N to 1 Al"}, "top": {"eV_against_the_top_on_the_structures_mesh": 0.0, "parting_N4–C8_Å": 2.26, "bonded": "C to 1 Al (×2); N to 1 Al"}, "after": {"eV_against_the_top_on_the_structures_mesh": -0.86, "parting_N4–C8_Å": 2.95, "bonded": "C to 1 Al (×3); N to 1 Al"}}, "at_the_top": {"bonds_to_the_slab_Å": {"C1–Al(s)": [2.12], "N4–Al(s)": [1.92], "C5–Al(s)": [2.12]}, "own_bonds_Å": {"C1–N4": 1.42, "N4–C5": 1.42}, "bader_charge_e": -1.63, "bader_charges_e": {"C1": -0.16, "N4": -1.2, "C5": -0.16, "C8": -0.21}, "work_function_eV": {"clean": 4.09, "with_it": 3.96}, "largest_move_of_a_slab_atom_Å": 0.55, "wavenumbers_cm-1": "344i 150i 118 147 194 233 283 314 411 414 516 602 641 654 677 895 907 1002 1064 1106 1216 1251 1367 1374 1393 1424 2933 2935 2965 3000 3000 3093 3120", "structure_Å": "C1 0.00 0.00 1.96; H2 1.08 0.19 2.10; H3 -0.41 -0.54 2.83; N4 -0.69 1.21 1.67; C5 -2.08 1.23 1.96; H6 -2.35 0.61 2.83; H7 -2.44 2.26 2.10; C8 0.29 2.85 2.87; H9 0.80 3.78 2.60; H10 -0.66 3.02 3.39; H11 0.94 2.12 3.35; Al(s) 0.12 -1.18 0.21; Al(s) 0.01 2.40 0.34; Al(s) -3.17 0.77 0.21"}}, "doubts": ["Some of these results are doubtful; see the notes after them."], "notes_on_the_results": {"doubts": ["The top has a second imaginary mode, of 150i cm⁻¹, so a lower structure may lie near."]}, "run_times": ["a search for a fragment's poses with the learned potential PET-MAD (126 atoms): 695 s on 16 vCPUs (AMD EPYC).", "a search for a step's saddles with the learned potential PET-MAD (126 atoms): 1,138 s on 16 vCPUs (Intel Xeon).", "rev-vdW-DF2 search for a saddle and its ends in our DFT code, with the learned potential PET-MAD choosing the steps (126 atoms): 1,186 s on 16 vCPUs (Intel Xeon).", "rev-vdW-DF2 relaxation of a slab in our DFT code (115 atoms): 109 s on 16 vCPUs (Intel Xeon).", "rev-vdW-DF2 single point on a slab in our DFT code, with a search for lower electronic states, 3 runs (115 to 126 atoms): 61 to 795 s each on 16 vCPUs (AMD EPYC, Intel Xeon).", "r²SCAN+rVV10 single point on a slab in our DFT code, with a search for lower electronic states, 2 runs (115 to 126 atoms): 171 to 471 s each on 16 vCPUs (AMD EPYC, Intel Xeon).", "optB88-vdW single point on a slab in our DFT code, with a search for lower electronic states, 2 runs (115 to 126 atoms): 266 to 338 s each on 16 vCPUs (Intel Xeon).", "RPBE single point on a slab in our DFT code, with a search for lower electronic states, 2 runs (115 to 126 atoms): 43 to 57 s each on 16 vCPUs (AMD EPYC).", "searches for saddles and their ends with a learned potential, and not DFT (126 atoms): 18 s on one shared H100.", "rev-vdW-DF2 force constants of an adsorbate by finite differences in our DFT code, 2 runs (126 atoms): 1,098 to 1,508 s each on 16 vCPUs (Intel Xeon)."]}